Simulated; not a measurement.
{"formula": "MgTi2Ir2CuAl2", "space_group": "P-4m2", "property": "relaxed structure and formation energy", "method": {"name": "r²SCAN", "program": "dft", "known_error": "On alloys and other crystals with few anions or none in our tests, it missed measured formation enthalpies by 0.05 eV per atom and volumes by 1.5% on average. Its competing phases and elements may have used any of our builds. Put on one zero, their energies agreed within 0.13 meV per atom in nine of ten, but about one magnetic run in fifty ended in another state."}, "notes": ["A learned potential took the relaxation's first steps, and DFT finished it. No distortion of lower symmetry was looked for, except any that an order of spins or orbitals brings, so the crystal may be unstable against one.", "The values with spin–orbit coupling rest on a further run, with no atom moved. All the others leave it out.", "The hull is built from a list of measured and predicted phases of these elements, in the same method. Most of those were relaxed by a learned potential and then loosely by DFT, which in a few left the potential's cell as it was.", "In our tests the cohesive energies of 22 transition metals missed by 0.4 eV per atom on average, and a compound carries its elements' errors in proportion.", "The states at the Fermi level are averaged over about 0.1 eV.", "A label such as Ir1 counts that element's sites, in the structure's order.", "Our list of phases has no other structure of this formula, so none was compared."], "structure": {"cell": {"a": 4.337, "c": 6.159}, "sites": [["Mg", "1a", 0, 0, 0], ["Ti", "2g", 0, 0.5, 0.257], ["Ir", "1b", 0.5, 0.5, 0], ["Ir", "1d", 0, 0, 0.5], ["Cu", "1c", 0.5, 0.5, 0.5], ["Al", "2g", 0, 0.5, 0.7398]], "relaxed_in": "r²SCAN", "before_relaxation": {"source": "a calculated one from the Open Quantum Materials Database", "space_group": "P-4m2", "cell": {"a": 4.357, "c": 6.179}, "sites": [["Mg", "1a", 0, 0, 0], ["Ti", "2g", 0, 0.5, 0.2568], ["Ir", "1b", 0.5, 0.5, 0], ["Ir", "1d", 0, 0, 0.5], ["Cu", "1c", 0.5, 0.5, 0.5], ["Al", "2g", 0, 0.5, 0.7396]]}}, "values": {"formation_energy_eV_per_atom": -0.71, "energy_above_hull_meV_per_atom": 43, "cohesive_energy_eV_per_atom": 5.26, "band_gap_eV": 0.0, "states_at_fermi_level_per_eV_per_atom": 0.51, "unenhanced_sommerfeld_coefficient_mJ_per_K2_per_mol_of_atoms": 1.21, "density_g_per_cm3": 8.92, "volume_Å3_per_atom": 14.48, "magnetic_order": "none", "formation_energy_with_spin_orbit_eV_per_atom": -0.706, "band_gap_with_spin_orbit_eV": 0.0, "states_at_fermi_level_with_spin_orbit_per_eV_per_atom": 0.53, "dimensions_of_bonding": 3, "is_polar": false, "nearest_neighbours_Å": {"Cu–Al": 2.62, "Ir–Al": 2.62, "Ti–Ir": 2.63, "Mg–Ti": 2.68}, "neighbours": {"Mg": "4 Ti at 2.68 Å, 4 Al at 2.70 Å and 6 Ir (4 at 3.07 and 2 at 3.08 Å)", "Ti": "4 Ir (2 at 2.63 and 2 at 2.68 Å), 2 Cu at 2.63 Å, 2 Mg at 2.68 Å and 5 Al (1 at 2.97 and 4 at 3.07 Å)", "Ir1": "4 Ti at 2.68 Å, 4 Al at 2.70 Å, 4 Mg at 3.07 Å and 2 Cu at 3.08 Å", "Ir2": "4 Al at 2.62 Å, 4 Ti at 2.63 Å, 4 Cu at 3.07 Å and 2 Mg at 3.08 Å", "Cu": "4 Al at 2.62 Å, 4 Ti at 2.63 Å and 6 Ir (4 at 3.07 and 2 at 3.08 Å)", "Al": "4 Ir (2 at 2.62 and 2 at 2.70 Å), 2 Cu at 2.62 Å, 2 Mg at 2.70 Å and 5 Ti (1 at 2.97 and 4 at 3.07 Å)"}, "lowest_mixture_of_other_formulas": [{"formula": "Ti13Ir8Al9", "space_group": "R3m", "share_of_atoms": 0.448, "formation_energy_eV_per_atom": -0.921, "structure_is_by_analogy": true}, {"formula": "Mg2Cu3Al", "space_group": "P6_3/mmc", "share_of_atoms": 0.245, "formation_energy_eV_per_atom": -0.232, "structure_is_from": "Alexandria"}, {"formula": "Ir2TiAl", "space_group": "I4/mmm", "share_of_atoms": 0.223, "formation_energy_eV_per_atom": -1.078, "structure_is_from": "OQMD"}, {"formula": "Mg2IrAl", "space_group": "P6_3/mmc", "share_of_atoms": 0.076, "formation_energy_eV_per_atom": -0.562, "structure_is_from": "Alexandria"}, {"formula": "Mg2Cu", "space_group": "Fddd", "share_of_atoms": 0.008, "formation_energy_eV_per_atom": -0.095, "structure_is_from": "the Materials Project"}], "energy_above_that_mixture_meV_per_atom": 43}, "notes_on_the_results": {"notes": ["The formation energy is relative to hcp Mg, ω-Ti (lower in r²SCAN than its usual form), fcc Ir, fcc Cu and fcc Al.", "No lower state came from starting with parallel or opposed spins."]}, "run_times": {"relaxation_and_ground_state": ["The learned potential PET-MAD, first guess at the structure, which DFT may not use (8 atoms): 11 s on 4 vCPUs (Intel Xeon).", "r²SCAN single point, 11 runs: from 9 s (8 atoms, 256 k-points, light settings) to 42 s (16 atoms, 128 k-points, spin-polarised, light settings) on 4 vCPUs (AMD EPYC), summing to 4.0 min.", "r²SCAN relaxation (8 atoms, 360 k-points, 6 steps): 22 s on 4 vCPUs (AMD EPYC).", "r²SCAN single point with band energies (8 atoms, 392 k-points, bands at 186 k-points): 23 s on 4 vCPUs (AMD EPYC).", "r²SCAN single point with density of states (8 atoms, 245 k-points, 1,960-point k-mesh for the density of states): 18 s on 4 vCPUs (AMD EPYC).", "r²SCAN+SOC single point with density of states (8 atoms, 245 k-points, 1,960-point k-mesh for the density of states): 26 s on 16 vCPUs (AMD EPYC).", "Together these used 28 vCPU-minutes."]}}